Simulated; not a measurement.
{"formula": "Y4Si3S12", "space_group": "R3c", "property": "relaxed structure and formation energy", "method": {"name": "r²SCAN", "program": "dft", "known_error": "On compounds other than oxides and halides in our tests, it missed measured formation enthalpies by 0.06 eV per atom and volumes by 1.6% on average. Its competing phases and elements may have used any of our builds. Put on one zero, their energies agreed within 0.13 meV per atom in nine of ten, but about one magnetic run in fifty ended in another state."}, "notes": ["A learned potential took the relaxation's first steps, and DFT finished it. No distortion of lower symmetry was looked for, except any that an order of spins or orbitals brings, so the crystal may be unstable against one.", "The hull is built from a list of measured and predicted phases of these elements, in the same method. Most of those were relaxed by a learned potential and then loosely by DFT, which in a few left the potential's cell as it was.", "In our tests the cohesive energies of 22 transition metals missed by 0.4 eV per atom on average, and a compound carries its elements' errors in proportion.", "A label such as Y1 counts that element's sites, in the structure's order.", "The formation energy is relative to hcp Y (ferromagnetic in r²SCAN, unlike the real metal; the moments lower that metal by about 40 meV per Y atom), diamond Si and orthorhombic S₈.", "The gap in r²SCAN is typically 20 to 30% too narrow, by our tests."], "caution": "Some of these results are doubtful; see the notes after them.", "structure": {"cell": {"a": 18.958, "c": 7.722}, "sites": [["Y", "6a", 0, 0, 0], ["Y", "18b", 0.0073, 0.2351, 0.2192], ["Si", "18b", 0.1474, 0.4678, 0.333], ["S", "18b", 0.0655, 0.3978, 0.5332], ["S", "18b", 0.0864, 0.2036, 0.5132], ["S", "18b", 0.124, 0.0606, 0.2488], ["S", "18b", 0.1498, 0.3802, 0.1683]], "relaxed_in": "r²SCAN", "before_relaxation": {"source": "a guess, made by putting other elements into another crystal's structure, and relaxing or resizing it with learned potentials", "space_group": "R3c", "cell": {"a": 18.925, "c": 7.77}, "sites": [["Y", "6a", 0, 0, 0], ["Y", "18b", 0.0076, 0.2354, 0.2196], ["Si", "18b", 0.1476, 0.4675, 0.332], ["S", "18b", 0.0657, 0.3979, 0.532], ["S", "18b", 0.0863, 0.2035, 0.5135], ["S", "18b", 0.1239, 0.0603, 0.2483], ["S", "18b", 0.1496, 0.3801, 0.1662]]}}, "values": {"formation_energy_eV_per_atom": -1.617, "energy_above_hull_meV_per_atom": 16, "cohesive_energy_eV_per_atom": 5.09, "band_gap_eV": 2.48, "gap_is_direct": true, "least_direct_gap_eV": 2.48, "density_g_per_cm3": 3.42, "volume_Å3_per_atom": 21.08, "magnetic_order": "none", "dimensions_of_bonding": 3, "is_polar": true, "nearest_neighbours_Å": {"Si–S": 2.1, "Y–S": 2.76}, "neighbours": {"Y1": "9 S (3 at 2.80, 3 at 2.81 and 3 at 3.36 Å)", "Y2": "9 S (7 at 2.76 to 2.94 and 2 at 3.62 to 3.64 Å) and 1 Si at 3.55 Å", "Si": "4 S at 2.10 to 2.17 Å [SiS₄ tetrahedron, angles 102 to 122°]", "S1, S2 and S4": "1 Si at 2.10 to 2.12 Å and 3 Y (2 at 2.76 to 2.94 and 1 at 3.36 to 3.64 Å)", "S3": "1 Si at 2.17 Å and 3 Y (1 at 2.80, 1 at 2.81 and 1 at 2.85 Å)"}, "shortest_distances_of_other_pairs_Å": {"Y–Y": 3.86}, "lowest_mixture_of_other_formulas": [{"formula": "Y2S3", "space_group": "Ia-3", "share_of_atoms": 0.526, "formation_energy_eV_per_atom": -2.408, "structure_is_by_analogy": true}, {"formula": "SiS2", "space_group": "Ibam", "share_of_atoms": 0.474, "formation_energy_eV_per_atom": -0.759, "structure_is_from": "the Materials Project"}], "energy_above_that_mixture_meV_per_atom": 10}, "measured": ["Measured: band gap 2.5 eV (trigonal).", "Measured: density 3.5 g/cm³ (trigonal, X-ray density)."], "notes_on_the_results": {"notes": ["Through its 9 S, Y1 shares faces with 2 Y, edges with 6 Y and 3 Si, and corners with 3 Si. Through its 9 S, Y2 shares faces with 2 Y, edges with 2 Y and 3 Si, and corners with 8 Y and 3 Si. Through its 4 S, Si shares edges with 4 Y, and corners with 4 Y.", "The crystal lies 16 meV per atom above another structure of this formula, one built by analogy with a form of Gd₄Si₃S₁₂, in space group P2_1/c. That structure has a formation energy of −1.633 eV per atom and 23.1 Å³ per atom, and is listed with 76 atoms in its primitive cell. On its own mesh of k-points, that structure's gap is 2.7 eV in r²SCAN.", "The Y₂S₃ in the mixture lies 9 meV per atom below a measured form, which is in space group P2_1/m (COD 4030479).", "The relaxed crystal is itself among the listed phases, one built by analogy with a form of Sm₄Si₃S₁₂.", "No moments survive from a start with parallel spins.", "The band gap is direct, at a point near k = (0.13, 0.01, 0). Here k is in the reciprocal axes of the conventional cell."]}, "run_times": {"relaxation_and_ground_state": ["The learned potential PET-MAD, first guess at the structure, which DFT may not use (38 atoms): 12 s on 4 vCPUs (Intel Xeon).", "r²SCAN single point, 2 runs (38 atoms): 13 s (54 k-points) and 16 s (3×3×3 k-mesh, spin-polarised) on 16 vCPUs (AMD EPYC).", "r²SCAN relaxation (38 atoms, 3×3×3 k-mesh, 5 steps): 22 s on 16 vCPUs (AMD EPYC).", "r²SCAN single point with band energies, 3 runs (38 atoms, 3×3×3 k-mesh): from 12 s (bands at 3 k-points) to 29 s (bands at 28 k-points) on 16 vCPUs (AMD EPYC), summing to 66 s.", "Together these used 32 vCPU-minutes."]}}